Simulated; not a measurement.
{"formula": "PbMnPuO5", "space_group": "C2/c", "property": "magnetic ground state among collinear orders", "method": {"name": "r²SCAN+U (U = 1.7 eV on Mn)", "program": "dft", "known_error": "On oxides and halides with a U in our tests, it told rightly whether a magnet has a net moment or is an antiferromagnet in 158 of 184, missed measured ordered moments by 0.3 μB on average, and gave an order to 10 of 11 that really have none."}, "notes": ["The moments are spins alone, and a site's is that within a sphere whose radius is about 0.4 of its atom's shortest bond.", "A label such as O1 counts that element's sites, in the structure's order.", "The values with spin–orbit coupling rest on a further run, with no atom moved and the spins started along c. All the others leave it out. A small change in an actinide's spin doesn't show that the coupling matters little.", "A partly filled 5f shell has several states in r²SCAN, and a calculation can end in one that is up to 0.1 eV per atom above the lowest, with another gap and another ranking of the magnetic orders.", "The moments on plutonium are the spins alone, without the orbital moment, which opposes the spin and is usually as large or larger. The real moments on plutonium, and their order, may be quite different, or they may vanish.", "r²SCAN puts the filled 5f levels of plutonium too high and the empty ones too low, so the real gap may be much wider than r²SCAN's, as it was by 1.5 to 2 eV in our tests of three dioxides.", "With spin–orbit coupling a gap in r²SCAN+U is usually too narrow, so it needn't be nearer the real one than the gap without."], "caution": "Some of these results are doubtful; see the notes after them.", "values": {"magnetic_order": "ferromagnetic", "kind_of_order_is_decided_in_this_method": true, "net_moment_μB_per_formula_unit": 7.0, "magnetisation_T": 0.64, "site_moments_μB": {"Mn": 3.86, "Pu": 2.28, "O1": -0.05, "O2": -0.12, "O3": -0.06}, "with_spin_orbit": {"sizes_of_spin_moments_μB": {"Mn": 3.86, "Pu": 2.12}, "net_spin_moment_μB_per_formula_unit": 6.89}, "without_it_on_the_same_k_points": {"sizes_of_spin_moments_μB": {"Mn": 3.86, "Pu": 2.28}, "net_spin_moment_μB_per_formula_unit": 7.0}, "list_of_orders": [{"order": "parallel spins", "energy_meV_per_magnetic_atom": 0}, {"order": "spins opposed in half of the Mn–Pu pairs at 3.61 Å, none at 3.76 Å, all of the Pu–Pu pairs at 4.06 Å and half of the Mn–Mn pairs at 4.19 Å", "energy_meV_per_magnetic_atom": 29}, {"order": "spins opposed in 1/4 of the Mn–Pu pairs at 3.61 Å, 1/4 at 3.76 Å, half of the Pu–Pu pairs at 4.06 Å and none of the Mn–Mn pairs at 4.19 Å", "energy_meV_per_magnetic_atom": 39}, {"order": "Mn opposed to Pu (spins opposed in all of the Mn–Pu pairs at 3.61 Å, all at 3.76 Å, none of the Pu–Pu pairs at 4.06 Å and none of the Mn–Mn pairs at 4.19 Å) (1.7 μB on Pu)", "energy_meV_per_magnetic_atom": 141}]}, "structure": {"cell": {"a": 7.265, "b": 9.734, "c": 8.082, "beta": 116.41}, "sites": [["Pb", "4e", 0, 0.0607, 0.25], ["Mn", "4e", 0, 0.4427, 0.25], ["Pu", "4c", 0.25, 0.25, 0], ["O", "4e", 0, 0.8225, 0.25], ["O", "8f", 0.0529, 0.3073, 0.0909], ["O", "8f", 0.2445, 0.0474, 0.0997]], "relaxed_in": "r²SCAN+U (U = 1.7 eV on Mn)", "starting_structure": "a calculated one from the Alexandria database"}, "ground_state": {"method": "r²SCAN+U", "program": "dft", "energy_above_hull_meV_per_atom": 208}, "notes_on_the_results": {"notes": ["By their coarse meshes of k-points, the list's energies can be several meV off.", "The search of magnetic orders also led to another form, with space group Cc and 16.08 Å³ per atom, which is 5 meV per atom lower, and which the energy above the hull doesn't count. That form is ferromagnetic, with moments of up to 3.85 μB within atomic spheres.", "The pairs that O bridges at over 140° are Mn–O–Pu at 3.76 Å (144°); and Pu–O–Pu at 4.06 Å (142°).", "This is the lowest state, but for one that is told of below, found from ten collinear starts. The list's distances and energies, per Mn or Pu atom, are from rougher runs with fewer k-points, on the structure relaxed from parallel spins. With the two compared states relaxed and with the full k-points, the best other state (spins opposed in 1/4 of the Mn–Pu pairs at 3.61 Å, 1/4 at 3.76 Å, half of Pu–Pu at 4.06 Å and none of Mn–Mn at 4.19 Å) lies 12.5 meV per Mn or Pu atom higher. The list leaves out further states, from +41 up.", "The best other state, which lay at +39 meV per Mn or Pu atom in the rougher runs, has relaxed into a structure that differs from the ground state's by a strain of up to 1.6% and shifts of up to 0.36 Å. A start with parallel spins that is relaxed from there ends in another form, 5 meV per atom below the one whose results are given here. So the difference between the orders holds a change of structure, and isn't only a coupling of the spins."]}}